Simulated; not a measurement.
{"step": "CH* → C* + H*", "covered_by": "Al*, 16 in the cell, or 13.8 a nm²", "face": "Al₃Sc(111)", "about": "Part of a network of reactions for the thermal atomic layer deposition of Al3Sc on itself. The slab was cut from the crystal at rev-vdW-DF2's lattice (a = 4.094 Å), and is 7.3 Å thick, with its lowest 50% of atoms held and Al and Sc outermost. In rev-vdW-DF2 it had the lowest surface energy of 9 endings of 5 low-index faces that aren't polar, each in its smallest cell, at chemical potentials midway between those of the film's equilibria with its two neighbouring solids. In rev-vdW-DF2's tests of this slab with Cl, CO and an adatom, a finer k-mesh than the energies' moved an energy of adsorption by up to 0.03 eV (2.3%), a wider cell (where the site was the same) by 0.04 eV (2.8%), and more held layers by 0.11 eV (7.6%), where the percentages are of those energies' mean size.", "method": "Plane-wave PAW DFT in our DFT code. rev-vdW-DF2 made the structures and vibrations, from starts that learned potentials proposed, and r²SCAN+rVV10, optB88-vdW and RPBE are single points on those structures. optB88-vdW is close kin to rev-vdW-DF2, so their agreement shows little. RPBE has no dispersion, so it binds large fragments too weakly, to the slab and to each other. A star marks what is adsorbed. Energies are electronic, with no zero-point energy unless they say so. PET-MAD ran with D3 dispersion. The slab is Al48Sc16, with its lowest 32 atoms held, in a cell of 1.16 nm² by 25 Å, with a dipole correction. Its k-mesh is 2×2 shifted for structures and 3×3 shifted for energies, which are extrapolated from a Gaussian smearing of 0.2 eV. Each energy had a search for lower electronic states. rev-vdW-DF2's also tested for a magnet, and the other methods have spin only where it found one. In a bond or a structure the slab's atoms are marked (s) and the layer's (l), and z is from the slab's highest atom under the layer alone. Atoms count as bonded within 1.22 times the sum of their covalent radii plus 0.1 Å, and hollows of different stacking aren't told apart. Wavenumbers are with the slab held still, so by the reduced mass the stretch of a bond to one of its atoms is too low, by up to about half where that atom is much the lighter. The layer is held still too, so the stretch of a heavy atom's bond to one of its light atoms can be several times too low. The layer serves as the surface. Its atoms stay near their places in the lowest arrangement found in which all touch the slab, and none of the slab's moves by over about 1.8 Å. Each energy is taken against that layer alone. Whatever the equation names is added to the whole layer. Whether such a layer would form, or last at a process's temperature, isn't tested here. Each reactant and product is at its lowest found, in a cell of its own with the whole layer.", "the_layer_alone_in_rev-vdW-DF2": {"copies_by_their_bonds": {"Al to 2 Al and 1 Sc": 12, "Al to 3 Al": 4}, "contacts_of_bonding_length_between_copies": {"Al–Al": 48}}, "search": "The learned potential PET-MAD began 18 scans and 40 guesses with the bonds half made, and refined the lowest. DFT tried 2 of its lowest paths, and a lower one may exist. Moves between sites are taken to be faster than the step.", "known_errors": ["Against 15 barriers of small molecules on Ru, Rh, Ir and NiAl, derived from measurements (three are those of functionals that match molecular beams, one of them RPBE), the mean absolute error was 0.41 eV (46% of the mean size) in rev-vdW-DF2, 0.50 (55%) in r²SCAN+rVV10, 0.35 (39%) in optB88-vdW and 0.16 (18%) in RPBE. On average rev-vdW-DF2 put the 7 from the gas 0.56 eV (77%) too low, the 5 splittings on the surface 0.29 eV (31%) too low and the 3 recombinations 0.28 eV (22%) too high. In rev-vdW-DF2, 29 differences between them of over 0.2 eV (0.87 on average) were 58% off, and 86% had the right sign. So rev-vdW-DF2 missed our pass mark (0.2 eV and 25%, with differences under 50% off and 85% right in sign). RPBE met it. Trends between faces are barely tested. No measured case had a halogen, a precursor or a large ligand, or was on Mo or a silicide.", "That check is of clean faces. Among spectators only two values were checked, water's binding among O on Ru and CO's barrier to burning among O on Rh (with 0.44 of a layer, against the measured 0.5), and the mean absolute error was 0.18 eV (20% of the mean size) in rev-vdW-DF2, 0.33 (37%) in r²SCAN+rVV10, 0.18 (21%) in optB88-vdW and 0.27 (30%) in RPBE. These are too few for a pass.", "A lower arrangement may exist. A fragment that is no step's reactant has seldom had such a start.", "Of 161 random states and tops on covered faces, a search twice as long from another seed found one lower by over 0.1 eV for 29 (18%), by 1.12 eV at most, and only a higher one for 25. It found one for 1 of the 2 that had none.", "In 14 random cases with no spin in the narrower cells, VASP's r²SCAN+rVV10 gave the saddles' heights over their two ends within 0.008 eV of this program's on average (1.0% of their mean size), and 0.04 eV at worst."], "outcome": "The top is a saddle that was converged on DFT's forces, with a negative curvature along its mode. DFT relaxations from its two sides gave the structures before and after it. Those could stop at 0.05 eV/Å, so either may be a shelf and no true minimum.", "top_above_the_reactants_eV": {"covered": {"rev-vdW-DF2": 1.53, "r²SCAN+rVV10": 1.63, "optB88-vdW": 1.54, "RPBE": 1.6, "range": "0.10 eV, 6% of their mean size (0.10 eV without RPBE)"}, "clean": {"rev-vdW-DF2": 1.44, "r²SCAN+rVV10": 1.56, "optB88-vdW": 1.45, "RPBE": 1.54}}, "top_above_the_products_eV": {"covered": {"rev-vdW-DF2": 0.81, "r²SCAN+rVV10": 0.85, "optB88-vdW": 0.86, "RPBE": 0.79, "range": "0.07 eV, 8% of their mean size (0.05 eV without RPBE)"}, "clean": {"rev-vdW-DF2": 1.85, "r²SCAN+rVV10": 1.87, "optB88-vdW": 1.85, "RPBE": 1.74}}, "reaction_energy_eV": {"covered": {"rev-vdW-DF2": 0.72, "r²SCAN+rVV10": 0.78, "optB88-vdW": 0.68, "RPBE": 0.81, "range": "0.13 eV, 17% of their mean size (0.10 eV without RPBE)", "signs": "agree"}, "clean": {"rev-vdW-DF2": -0.41, "r²SCAN+rVV10": -0.31, "optB88-vdW": -0.4, "RPBE": -0.2}}, "rise_of_the_top_from_the_clean_face_eV": {"rev-vdW-DF2": -0.55, "r²SCAN+rVV10": -0.62, "optB88-vdW": -0.56, "RPBE": -0.52, "range": "0.10 eV, 18% of their mean size (0.07 eV without RPBE)", "signs": "agree"}, "rates": {"about": "By transition-state theory, at kT/h over the highest in free energy of the top and the two sides, with no tunnelling, diffusion or count of equivalent paths. Where two fragments meet, a constant is per site, and is to be multiplied by both coverages. The adsorbate's atoms vibrate harmonically on a rigid slab, with imaginary modes and those under 50 cm⁻¹ raised to that, which understates the entropy of what is loosely bound. They leave out the layer's own vibrations and the entropy of its arrangements.", "°C": [200, 300, 400], "forward": {"rev-vdW-DF2_zero_point_change_to_the_top_eV": -0.17, "rev-vdW-DF2_prefactor_over_the_top_at_300_°C_per_s": "1.3e+13", "log10_rate_constant_per_s": {"rev-vdW-DF2": [-1.4, 1.2, 3.0], "r²SCAN+rVV10": [-2.5, 0.3, 2.2], "optB88-vdW": [-1.6, 1.1, 2.9], "RPBE": [-2.2, 0.5, 2.5], "range": [1.1, 0.9, 0.8], "range_without_RPBE": [1.1, 0.9, 0.8]}}, "backward": {"rev-vdW-DF2_zero_point_change_to_the_top_eV": -0.05, "rev-vdW-DF2_prefactor_over_the_top_at_300_°C_per_s": "1.1e+13", "log10_rate_constant_per_s": {"rev-vdW-DF2": [4.9, 6.4, 7.4], "r²SCAN+rVV10": [4.5, 6.0, 7.1], "optB88-vdW": [4.3, 5.9, 7.0], "RPBE": [5.1, 6.6, 7.6], "range": [0.8, 0.7, 0.6], "range_without_RPBE": [0.6, 0.5, 0.4]}}}, "in_rev-vdW-DF2": {"apart": {"CH*": "C to 3 Al and 1 Sc", "C*": "C to 3 Al and 1 Sc", "H*": "H to 3 Al"}, "along_the_path": {"before": {"eV_against_the_top_on_the_structures_mesh": -1.54, "parting_C1–H2_Å": 1.11, "bonded": "C to 3 Al and 1 Sc"}, "top": {"eV_against_the_top_on_the_structures_mesh": 0.0, "parting_C1–H2_Å": 1.7, "bonded": "C to 3 Al and 1 Sc; H to 1 Al"}, "after": {"eV_against_the_top_on_the_structures_mesh": -0.72, "parting_C1–H2_Å": 3.14, "bonded": "C to 3 Al and 1 Sc; H to 2 Al"}}, "at_the_top": {"bonds_to_the_slab_Å": {"C1–Al(l)": [1.95, 1.95, 1.96], "C1–Sc(s)": [2.43], "H2–Al(l)": [1.9]}, "bader_charge_e": -2.83, "bader_charges_e": {"C1": -2.36, "H2": -0.47}, "work_function_eV": {"the_layer_alone": 4.29, "with_it": 4.25}, "wavenumbers_cm-1": "1137i 275 400 588 646 799", "structure_Å": "C1 0.00 0.00 2.50; H2 1.35 -0.79 3.16; Sc(s) -0.04 0.02 0.07; Al(l) -1.69 0.98 2.45; Al(l) -0.18 -1.93 2.32; Al(l) 1.58 1.12 2.32; Al(l) 2.90 -1.67 2.48"}}, "doubts": ["Some of these results are doubtful; see the notes after them."], "notes_on_the_results": {"doubts": ["C* on the clean face has an atom of C sunk below the slab's outer ones, and lies 0.60 eV in rev-vdW-DF2 under its lowest pose without that. Sites under a face weren't sought, so another face's or fragment's may have been missed."]}, "run_times": ["a search for a fragment's layers with the learned potential PET-MAD (84 atoms): 1,716 s on 16 vCPUs (AMD EPYC).", "anneals by molecular dynamics, and relaxations with a learned potential, and not DFT (80 atoms): 52 s on one shared H100.", "relaxations with a learned potential, and not DFT (80 atoms): 1 s on one shared H100.", "rev-vdW-DF2 relaxation of a slab in our DFT code, 4 runs (80 atoms): 28 to 53 s each on 16 vCPUs (AMD EPYC).", "rev-vdW-DF2 single point on a slab in our DFT code, with a search for lower electronic states, 3 runs (80 to 82 atoms): 14 to 403 s each on 16 vCPUs (AMD EPYC, Intel Xeon).", "a search for a fragment's poses with the learned potential PET-MAD (82 atoms): 114 s on 16 vCPUs (Intel Xeon).", "a search for a step's saddles with the learned potential PET-MAD (82 atoms): 1,005 s on 16 vCPUs (AMD EPYC).", "rev-vdW-DF2 search for a saddle and its ends in our DFT code, with the learned potential PET-MAD choosing the steps (82 atoms): 918 s on 16 vCPUs (Intel Xeon).", "r²SCAN+rVV10 single point on a slab in our DFT code, with a search for lower electronic states, 2 runs (80 to 82 atoms): 68 to 101 s each on 16 vCPUs (AMD EPYC).", "optB88-vdW single point on a slab in our DFT code, with a search for lower electronic states, 2 runs (80 to 82 atoms): 33 to 38 s each on 16 vCPUs (AMD EPYC).", "RPBE single point on a slab in our DFT code, with a search for lower electronic states, 2 runs (80 to 82 atoms): 28 to 38 s each on 16 vCPUs (AMD EPYC, Intel Xeon).", "rev-vdW-DF2 force constants of an adsorbate by finite differences in our DFT code (82 atoms): 231 s on 16 vCPUs (Intel Xeon)."]}